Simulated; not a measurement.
{"formula": "BaPdZnIn2", "space_group": "P4/nmm", "property": "plasma frequency and Fermi velocity", "method": {"name": "r²SCAN", "program": "The DFT code and BoltzTraP2 26.3.1", "known_error": "In our tests on 28 metals, its plasma frequencies missed the measured ones by 13% in the median and were mostly too high, most of all in the magnets Fe and FeSn, at 1.7 and 2.6 times the measured."}, "notes": ["BoltzTraP2 interpolated the bands from 216 irreducible k-points. The sums over the Fermi surface are at 300 K, without spin–orbit coupling. The plasma frequency is Drude's, unscreened. All electrons are taken to have one mean free path λ, which isn't calculated. Correlations that make electrons heavier are left out."], "values": {"plasma_frequency_eV": 4.15, "rms_fermi_velocity_1e5_m_per_s": 5.02, "resistivity_times_mean_free_path_1e-16_ohm_m2": 15.7, "lowest_plasma_frequency_eV": 2.53, "highest_plasma_frequency_eV": 4.76, "resistivity_times_mean_free_path_along_best_axis_1e-16_ohm_m2": 12.0, "resistivity_times_mean_free_path_along_worst_axis_1e-16_ohm_m2": 40.7}, "structure": {"origin_choice": 2, "cell": {"a": 4.755, "c": 11.149}, "sites": [["Ba", "2c", 0.25, 0.25, 0.2458], ["Pd", "2c", 0.25, 0.25, 0.6228], ["Zn", "2a", 0.75, 0.25, 0], ["In", "2b", 0.75, 0.25, 0.5], ["In", "2c", 0.25, 0.25, 0.8678]], "relaxed_in": "r²SCAN", "starting_structure": "a calculated one from the Open Quantum Materials Database"}, "ground_state": {"method": "r²SCAN", "program": "dft", "energy_above_hull_meV_per_atom": 102, "magnetic_order": "none"}, "notes_on_the_results": {"notes": ["The plasma frequency is 4.76 eV in the ab plane and 2.53 along c, with a root mean square of 4.15. On their own k-mesh, these sums have 0.66 states per eV and atom at the Fermi level.", "The resistivity times λ is 12.0 × 10⁻¹⁶ Ω m² in the ab plane and 40.7 along c, with a harmonic mean of 15.7."]}, "run_times": {"this_property": ["r²SCAN single point with band energies (10 atoms, 192 k-points, bands at 40 k-points): 26 s on 4 vCPUs (AMD EPYC).", "r²SCAN single point with band energies, 4 runs (10 atoms, 192 k-points): from 11 s (bands at 216 k-points) to 20 s (bands at 320 k-points) on 16 vCPUs (AMD EPYC), summing to 61 s.", "BoltzTraP2, band interpolation and Boltzmann transport, 3 runs (10 atoms, 8 bands): from 5 s (40 irreducible k-points) to 7 s (216 irreducible k-points) on 4 vCPUs (AMD EPYC), summing to 17 s.", "Together these used 19 vCPU-minutes."]}}